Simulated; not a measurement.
{"formula": "SnB4O7", "space_group": "Pmn2_1", "property": "point defect", "of": {"defect": "interstitial O"}, "method": {"name": "HSE06 supercell at one k-point, with the atoms held where r²SCAN left them after a search in PBEsol, and corrected for its size", "program": "VASP 6.6.1, with our DFT code for the band gap and the permittivities, and pydefect 0.10.1 for the correction"}, "notes": ["Charges from +2 to −2 were calculated, in a supercell of 120 atoms whose images lie 9.6 Å apart. There, at one mean-value k-point, away from Γ, VASP relaxed 16 defect structures with PBEsol, and then, with r²SCAN, the best at each charge that the defect held. A relaxation stops, often at its first step in the second functional, once it is predicted to gain under 4 meV more in the first or 8 meV in the second, and that gain is counted. One that runs out of steps may have up to 50 meV left. The size correction (after Kumagai and Oba) uses a static permittivity of 13 to 27 by axis.", "Each charge's spin was chosen at a k-point that splits degenerate levels, and in PBEsol unless another came close there, so a higher one may be the true one. Only its likeliest places were calculated, so a lower one may have been missed. Only the nearest neighbours are listed, so longer bonds may be left out.", "The remaining notes are on the crystal's structure and ground state.", "The measured crystal that matches it was made under high pressure, and may be only metastable at normal pressure.", "The gap in r²SCAN is typically 20 to 30% too narrow, by our tests."], "caution": "Some of these results are doubtful; see the notes after them.", "values": {"host_band_gap_eV": 4.79, "stable_charges": [1, 0, -2], "transition_levels": [{"charges": "+1/0", "above_valence_band_eV": 0.26, "below_conduction_band_eV": 4.54}, {"charges": "0/-2", "above_valence_band_eV": 2.56, "below_conduction_band_eV": 2.23}]}, "structure": {"cell": {"a": 10.872, "b": 4.451, "c": 4.237}, "sites": [["Sn", "2a", 0, 0.1705, 0], ["B", "4b", 0.1227, 0.6721, 0.445], ["B", "4b", 0.2489, 0.8238, 0.9143], ["O", "2a", 0, 0.768, 0.3361], ["O", "4b", 0.1382, 0.7273, 0.7744], ["O", "4b", 0.143, 0.3591, 0.3645], ["O", "4b", 0.2189, 0.8713, 0.2684]], "relaxed_in": "r²SCAN", "starting_structure": "a measured one from the Crystallography Open Database"}, "ground_state": {"method": "r²SCAN", "program": "our DFT code", "energy_above_hull_meV_per_atom": 0, "magnetic_order": "none"}, "notes_on_the_results": {"notes": ["VASP then ran HSE06 on four of the defect's structures and on the perfect cell, with the atoms held. Those are the states that were stable in r²SCAN or might become so, and the hybrid hasn't tested any other charge. The valence-band top is the perfect cell's highest level, moved by r²SCAN's step from its k-point to the true top, and the gap of 4.8 eV is HSE06's by our DFT code. These values leave out spin–orbit coupling, which narrows the ground state's gap by 0.05 eV.", "As the Fermi level rises through the gap, the defect's charge goes from +1 to 0, then −2. (+1/0) lies 0.26 eV above the valence-band top and 4.54 eV below the conduction-band bottom. (0/−2) lies 2.56 eV above the valence-band top and 2.23 eV below the conduction-band bottom. It takes more than one electron at once (negative U), and there the charge −1 lies 0.16 eV higher.", "Counting from the valence-band top, the study from r²SCAN's energies, in the same gap, has (+1/0) at 0.42 eV; (0/−2) at 2.70 eV.", "At a charge of −2, it has 2 B at 1.46 Å and 1 Sn at 2.06 Å, and 2 B atoms have moved 0.7 Å towards it. At a charge of 0, it has 1 Sn at 1.81 Å. At a charge of +1, with one unpaired electron and 73% of the atoms' spin on one O, it has 1 Sn at 1.90 Å and 2 O at 2.22 Å.", "In the study in r²SCAN, the last hole at a charge of +1 is bound hardly more deeply, if at all, than one that traps itself in the perfect crystal, which gains 0.60 eV with its self-interaction avoided. So it may belong or pass to the host, and that charge may not be stable. HSE06 often makes so wide a gap too narrow, by a few tenths of an eV or, in the widest, by over 2 eV, so levels may lie further from one edge or both than is given, and one just inside the true gap may be missed."], "on_the_method": {"known_error": "This sort of defect wasn't checked systematically, but donors' levels deeper than 0.1 eV were 0.3 eV from measured ones on average, and anion vacancies' 0.5 eV."}}, "run_times": {"this_property": ["Our DFT code, r²SCAN single point (24 atoms, 60 k-points): 15 s on 4 vCPUs (AMD EPYC).", "Our DFT code, HSE06 single point with band energies (24 atoms, 36 k-points, bands at 1 k-point): 51 s on 16 vCPUs (AMD EPYC).", "Our DFT code, r²SCAN single point with band energies (24 atoms, 147 k-points, bands at 4 k-points): 25 s on 4 vCPUs (AMD EPYC).", "Our DFT code, r²SCAN DFPT Γ-point phonons, permittivity and Born charges with their ground state (24 atoms, 60 k-points, further k-points of its own for the field's response): 56 s on 16 vCPUs (AMD EPYC).", "pydefect, finite-size charge corrections, 18 runs: 2 to 4 s each on 4 vCPUs (AMD EPYC), summing to 50 s.", "Its runs, timed or not, include those on the perfect crystal, and the semilocal search for the defect's structures."]}}